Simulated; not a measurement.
{"formula": "ScInO3", "space_group": "P6_3/mmc", "property": "Seebeck coefficient against doping and temperature", "of": {"carriers": "electrons"}, "method": {"name": "Boltzmann equation at a constant relaxation time, on HSE06's bands with spin–orbit coupling", "program": "The DFT code and BoltzTraP2 26.3.1", "known_error": "In our only tests with gaps over 1 eV in r²SCAN, on three oxides and TiCoSb, whose gaps reach 2.2 eV, it fell short of all 14 measured coefficients, typically by a third. Our tests had bands that were fitted to HSE06's levels at fewer k-points. Our checks add no k-points between the lines that a note describes, so a value can occasionally be off by several times what they show, above all where many bands cross near an edge, as in a supercell."}, "notes": ["Each mass is that of one parabolic band with as many electrons and the same conductivity or Seebeck coefficient.", "The values without an axis are for grains of all orientations side by side.", "While one sign of carrier conducts, the coefficient depends on how the relaxation time changes with energy, and not on its length. The second set of values has scattering in proportion to the density of states, which in doped crystals missed measurements by more, nearly always falling short, and sometimes had the wrong sign.", "The highest power factor is sought among the dopings of 10¹⁷ to 10²¹ per cm³ that give the coefficient the carriers' own sign, and leave the Fermi level within 0.5 eV of the gap.", "Doping only moves the Fermi level in the static crystal's bands, which is crude at 10²¹ per cm³. Phonon drag and polarons are left out, and whether the crystal can be so doped or so heated isn't calculated.", "The remaining notes are on the crystal's structure and ground state.", "The gap in r²SCAN is typically 20 to 30% too narrow, by our tests."], "caution": "Some of these results are doubtful; see the notes after them.", "values": {"net_doping_per_cm3": [1e+18, 1e+19, 1e+20, 1e+21], "seebeck_coefficient_microvolt_per_K": {"300 K": [-346, -163, -45, null], "600 K": [-437, -244, -87, null], "900 K": [-491, -296, -124, null]}, "seebeck_coefficient_with_scattering_by_density_of_states_microvolt_per_K": {"300 K": [-302, -124, -26, null], "600 K": [-389, -199, -54, null], "900 K": [-440, -246, -82, null]}, "seebeck_coefficient_by_axis_microvolt_per_K": {"a": {"300 K": [-347, -164, -46, null], "600 K": [-438, -245, -89, null], "900 K": [-492, -297, -125, null]}, "c": {"300 K": [-345, -161, -43, null], "600 K": [-435, -242, -85, null], "900 K": [-489, -294, -122, null]}}, "conductivity_over_relaxation_time_1e18_per_ohm_m_s": {"300 K": [0.087, 0.86, 8.0, null], "600 K": [0.084, 0.83, 7.8, null], "900 K": [0.081, 0.81, 7.7, null]}, "conductivity_over_relaxation_time_by_axis_1e18_per_ohm_m_s": {"a": {"300 K": [0.087, 0.86, 8.1, null], "600 K": [0.085, 0.84, 8.0, null], "900 K": [0.083, 0.82, 7.8, null]}, "c": {"300 K": [0.086, 0.84, 7.7, null], "600 K": [0.082, 0.81, 7.5, null], "900 K": [0.079, 0.78, 7.3, null]}}, "fermi_level_above_the_conduction_band_bottom_eV": {"300 K": [-0.04, 0.04, 0.23, null], "600 K": [-0.13, 0.0, 0.22, null], "900 K": [-0.25, -0.06, 0.2, null]}, "conductivity_mass_in_electron_masses": {"300 K": [0.33, 0.33, 0.35, null], "600 K": [0.34, 0.34, 0.36, null], "900 K": [0.35, 0.35, 0.37, null]}, "seebeck_mass_in_electron_masses": {"300 K": [0.32, 0.32, 0.33, null], "600 K": [0.32, 0.32, 0.33, null], "900 K": [0.33, 0.33, 0.34, null]}, "highest_power_factor_over_relaxation_time_1e10_W_per_m_K2_s": {"300 K": 2.3, "600 K": 6.5, "900 K": 12}, "doping_at_that_power_factor_per_cm3": {"300 K": 2e+19, "600 K": 4e+19, "900 K": 9e+19}, "seebeck_coefficient_at_that_power_factor_microvolt_per_K": {"300 K": -129, "600 K": -134, "900 K": -131}, "gap_of_these_bands_eV": 3.93}, "structure": {"cell": {"a": 3.434, "c": 12.532}, "sites": [["Sc", "2c", "1/3", "2/3", 0.25], ["In", "2a", 0, 0, 0], ["O", "2b", 0, 0, 0.25], ["O", "4f", "1/3", "2/3", 0.0814]], "relaxed_in": "r²SCAN", "starting_structure": "a calculated one from the Alexandria database"}, "ground_state": {"method": "r²SCAN", "program": "dft", "energy_above_hull_meV_per_atom": 89, "magnetic_order": "none"}, "notes_on_the_results": {"notes": ["HSE06's levels were calculated at every k-point. A rough fit to them, from r²SCAN's bands, served only to choose the first of those k-points.", "The bands have a gap of 3.93 eV, against a gap of 2.96 eV in r²SCAN with spin–orbit coupling.", "The sums count the calculated bands' states within 1.2 eV of the band edges, with BoltzTraP2's limit on the Fermi function's argument (fd._FD_XMAX) set to 60. For the second set, our script finds the mean squared velocity at each energy in bins of 0.005 meV, on up to eight randomly shifted k-meshes.", "BoltzTraP2 interpolated the bands from 406 k-points that symmetry leaves distinct, and misses further points near the edges by about 2 meV. The crystal's lattice planes lie up to 12.5 Å apart, so each k-point near a band edge was put on a line of 12 across the zone, at right angles to those planes. As a check, the sums were repeated with lines of half as many, and with a Fourier series that is smoother from one line to the next, each time with other random shifts. That changes the given tables of Seebeck coefficients and conductivities by 3% or less, with a coefficient's size taken as at least 86 μV/K and at most 500.", "A null Seebeck coefficient at one doping is where the Fermi level would lie over 0.5 eV beyond the gap, which wasn't calculated.", "The remaining notes are on the crystal's structure and ground state.", "Another structure of this formula, one from OQMD in space group R-3, lies 52 meV per atom below the crystal."]}, "run_times": {"this_property": ["r²SCAN+SOC single point with band energies, 3 runs (10 atoms, 98 k-points): from 8 s (bands at 76 k-points) to 17 s (bands at 32 k-points) on 16 vCPUs, summing to 35 s.", "r²SCAN+SOC single point with band energies, 3 runs (10 atoms, 98 k-points): from 19 s (bands at 9 k-points) to 29 s (bands at 17 k-points) on 4 vCPUs (Intel Xeon), summing to 69 s.", "Gaussian-process model of a hybrid's correction to the bands, 4 runs: 1 to 2 s each on 4 vCPUs (AMD EPYC), summing to 6 s.", "HSE06+SOC single point with band energies, 3 runs (10 atoms, 50 k-points, light settings): from 71 s (bands at 13 k-points) to 1.9 min (bands at 18 k-points) on 16 vCPUs (Intel Xeon), summing to 4.5 min.", "HSE06+SOC single point with band energies, 5 runs (10 atoms, 50 k-points, light settings): from 54 s (bands at 3 k-points) to 5.1 min (bands at 135 k-points) on 16 vCPUs (Intel Xeon), summing to 17 min.", "BoltzTraP2, band interpolation and Boltzmann transport, 3 runs (10 atoms, 12 bands): from 15 s to 19 s (both of those: 406 irreducible k-points) on 4 vCPUs (AMD EPYC), summing to 50 s.", "Together these used 6.0 vCPU-hours."]}}